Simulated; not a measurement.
{"material": "amorphous SiO₂/largely crystalline HfO₂ with an oxide layer of Ag, at 10.9×10¹⁴ cations/cm²", "family": "thinner and thicker dipole layers between amorphous silica and largely crystalline hafnia", "design": {"dopant": "Ag", "codopant": null, "share": 50, "cations": 12}, "added_cations_1e14_per_cm2": {"Ag": 10.88}, "method": "Learned potentials made this structure. NEP89 quenched the two films, and PET-MAD relaxed them, and then, with every mass set to 25 u, melted the middle of the stack at 5000 K, held it at 3200 K for 4.5 ps, cooled it to 1400 K in 9 ps and then to 100 K, and relaxed it. r²SCAN at 500 eV (PAW, Γ point, dipole correction) then relaxed it for up to 12 steps, towards 0.12 eV/Å. Atoms tagged 0 stayed where the potentials put them, and those tagged 2 moved as one body. The undoped stacks' and crystalline oxides' values were calculated beforehand in the DFT code, with the same PAW files. A threshold shift is the vacuum step of a blank, which is the same stack with a layer of HfO₂, less this stack's. The blank's layer has as many cations as this one. What HSE06 adds to the blank is taken from a blank with eight. No cell was tested for whether bonds still join the silica to the hafnia.", "check_against_measurements": "At this dose the method failed its check. With La, Al and Y, mean shifts from the blank were 0.37 V off, where predicting no shift gives 0.29, though the three came out in the measured order. From the stack with no layer, which wasn't the check's zero, they were 0.20 V off. The measured values were interpolated or scaled from other doses, and the other elements and quantities are unchecked at this one. No measured shift was compared for Ag.", "limits": "There is no silicon channel, gate metal or fixed charge, and the layer was put at the interface by hand. The potentials have no explicit long-range electrostatics. PET-MAD's energies favour large dipoles more than r²SCAN's do, so it probably exaggerates differences between layers. The slab's free faces can set its gap. The melt's height is fixed by an assumed volume for each oxide, which the added thickness mostly repeats.", "note": "This is one small glass. Its step scatters from glass to glass by 0.6 to 1.2 V, depending on the layer, so only the mean of many is a prediction. A state's shares are as the DFT code divides it among the atoms, and another division would give other shares.", "zero_of_the_shifts": "The blank only adds HfO₂ to HfO₂, which should shift nothing, yet its vacuum step lies 0.41 ± 0.05 V from that of the stack with no layer, for an unknown cause. So the zero of these shifts is unsure by about that much, and those from the blank were mostly more negative than the measured ones.", "threshold_shift_of_all_cells_V": {"mean": -1.134, "standard_error": 0.082, "cells": 111, "mean_from_the_stack_with_no_layer": -0.73}, "r2SCAN": {"vacuum_step_hafnia_less_silica_eV": -0.359, "slab_gap_eV": 1.792, "highest_filled_state_shares": {"O": 0.39, "Si": 0.02, "Hf": 0.01, "Ag": 0.59}, "lowest_empty_state_shares": {"O": 0.37, "Si": 0.04, "Hf": 0.01, "Ag": 0.58}, "threshold_shift_V": -1.487, "largest_force_left_eV_per_angstrom": 0.097, "dopants": {"Ag": {"effective_coordination_number": 2.75, "oxygen_bond_angstrom": 2.257, "share_of_its_oxygens_on_Si": 0.65, "share_of_its_oxygens_on_Hf": 0.48}}, "Si_O_Si_bridges": 42, "oxygens_on_one_Si": 12, "O_O_bonds": 0}, "structure_from_the_learned_potentials": {"cell_angstrom": [10.5, 10.5, 29.0], "elements": "O O Si O O O O Si Si O O Si O O O Si O O Si Si Si O O Si O O O Si O O Si Si O O O O O Si Si O O O Si Si O O Si O O Si O O O O O O O O O Si O Si Si O O O O Si Si O O Si O Hf O Hf O Hf Hf O O Hf Hf O O O O Hf O O O O O O O Hf O Hf O Hf O Hf O O Hf O O Hf O O O Hf O Hf O O O O O Hf O O O Hf O O O O Hf Hf O Hf Hf Hf O O O Hf O O O O O Hf Ag Ag O O Ag Ag O Ag Ag Ag Ag O Ag Ag Ag Ag O O", "tags": "011101000101001110010010000011001100010010101110111010100001101011110111112211121121222211222112111112122111222222221111121112121221121222211222111111111111111111", "positions_angstrom": [[2.293, 9.936, 6.989], [8.055, 1.05, 9.353], [9.511, 9.386, 12.812], [2.699, 5.953, 10.091], [10.026, 10.475, 7.194], [8.151, 9.92, 12.042], [7.614, 9.796, 5.885], [3.198, 8.731, 6.394], [0.568, 2.601, 8.462], [5.457, 3.232, 12.237], [9.346, 1.275, 5.097], [6.614, 10.392, 12.207], [1.461, 1.271, 8.47], [9.196, 4.045, 5.228], [5.642, 5.311, 10.53], [6.879, 5.534, 9.416], [9.542, 7.806, 12.46], [6.15, 9.936, 8.041], [1.002, 10.329, 7.888], [6.989, 2.821, 12.594], [3.392, 6.002, 7.271], [3.493, 7.612, 7.547], [1.241, 5.738, 12.199], [0.441, 7.893, 5.594], [5.853, 1.203, 6.079], [0.282, 7.858, 7.236], [1.754, 5.787, 7.337], [6.083, 5.442, 6.536], [0.187, 10.09, 11.895], [6.007, 0.212, 10.684], [0.398, 6.431, 8.046], [9.341, 2.633, 6.018], [7.855, 6.561, 10.116], [3.601, 3.606, 10.618], [2.081, 8.043, 5.322], [0.166, 2.857, 6.92], [4.703, 9.292, 5.913], [2.873, 4.463, 9.47], [6.062, 10.117, 6.424], [10.09, 9.16, 5.013], [3.907, 5.413, 12.577], [6.029, 2.026, 8.54], [3.332, 0.492, 16.46], [9.2, 10.286, 5.789], [0.834, 9.524, 9.331], [1.52, 3.764, 9.048], [1.395, 9.658, 10.896], [9.614, 5.577, 7.45], [2.652, 0.098, 11.158], [4.71, 4.422, 11.491], [9.861, 2.74, 9.493], [6.267, 6.156, 7.979], [9.645, 9.814, 14.374], [4.55, 5.86, 6.069], [1.833, 8.12, 11.275], [10.116, 6.56, 5.082], [7.469, 5.895, 5.763], [5.995, 3.833, 6.54], [8.076, 2.392, 6.997], [6.502, 0.582, 9.19], [7.973, 2.691, 11.327], [9.087, 5.544, 5.874], [8.288, 2.66, 9.755], [3.85, 4.76, 8.24], [2.295, 5.912, 14.687], [2.176, 3.556, 13.434], [6.768, 1.281, 13.144], [1.448, 6.63, 10.854], [6.465, 2.39, 7.022], [7.568, 4.036, 9.18], [0.316, 6.578, 9.653], [2.352, 5.124, 13.271], [6.459, 4.944, 20.08], [8.204, 9.501, 19.347], [4.681, 0.537, 21.978], [8.173, 1.799, 23.556], [2.792, 1.692, 19.822], [1.216, 5.507, 19.876], [3.168, 3.196, 18.557], [6.419, 2.95, 23.985], [4.824, 7.668, 18.91], [10.475, 9.849, 16.351], [9.919, 4.385, 22.454], [1.184, 9.698, 18.213], [4.68, 5.787, 21.972], [9.926, 0.509, 23.931], [1.17, 0.542, 21.973], [4.675, 7.047, 23.554], [2.542, 7.111, 17.134], [8.786, 9.838, 17.505], [9.929, 8.2, 23.983], [8.177, 8.515, 22.17], [4.678, 8.514, 22.165], [6.381, 10.075, 20.119], [2.072, 10.146, 15.807], [4.674, 1.799, 23.556], [4.531, 4.724, 18.266], [4.542, 5.987, 19.835], [0.015, 7.785, 16.121], [6.461, 3.662, 18.045], [7.945, 7.606, 19.372], [1.171, 1.8, 23.555], [1.627, 4.475, 18.149], [1.17, 3.266, 22.164], [1.172, 7.05, 23.55], [2.971, 9.732, 20.297], [10.458, 6.486, 18.642], [9.633, 2.828, 17.571], [6.43, 0.509, 23.928], [4.673, 3.261, 22.162], [2.923, 5.757, 23.916], [9.926, 9.637, 22.457], [8.169, 5.793, 21.973], [2.922, 4.38, 22.451], [8.171, 3.266, 22.166], [1.165, 5.79, 21.97], [7.511, 4.045, 13.467], [3.002, 4.454, 20.353], [8.308, 4.522, 18.215], [0.805, 6.123, 16.859], [2.612, 6.97, 19.929], [2.923, 8.197, 23.982], [0.072, 1.968, 19.064], [4.59, 0.519, 19.774], [9.947, 4.634, 20.411], [6.424, 5.757, 23.93], [10.321, 4.388, 16.312], [6.423, 8.199, 23.987], [2.986, 8.421, 18.544], [6.429, 9.632, 22.459], [8.181, 0.542, 21.975], [1.088, 0.454, 19.79], [8.377, 5.757, 19.766], [6.422, 4.384, 22.456], [10.236, 1.42, 16.262], [9.921, 2.951, 23.983], [2.923, 0.508, 23.924], [8.175, 7.047, 23.558], [2.922, 2.949, 23.982], [6.092, 4.204, 16.207], [9.909, 9.818, 20.34], [1.176, 8.517, 22.16], [9.92, 5.758, 23.926], [2.926, 9.633, 22.457], [1.041, 2.385, 14.836], [7.541, 0.679, 15.756], [4.454, 0.54, 15.295], [2.89, 1.993, 16.945], [2.257, 1.927, 12.108], [9.855, 6.789, 14.321], [3.961, 10.239, 17.846], [8.863, 8.519, 9.937], [3.607, 10.375, 13.286], [2.627, 8.164, 14.862], [5.348, 2.44, 15.398], [5.148, 2.247, 18.893], [4.224, 5.284, 15.772], [8.2, 5.913, 12.277], [4.781, 7.474, 12.696], [8.919, 4.253, 14.877], [5.696, 9.334, 12.953], [7.752, 2.142, 17.56]]}, "structure_after_r2SCAN": {"cell_angstrom": [10.5, 10.5, 29.0], "elements": "O O Si O O O O Si Si O O Si O O O Si O O Si Si Si O O Si O O O Si O O Si Si O O O O O Si Si O O O Si Si O O Si O O Si O O O O O O O O O Si O Si Si O O O O Si Si O O Si O Hf O Hf O Hf Hf O O Hf Hf O O O O Hf O O O O O O O Hf O Hf O Hf O Hf O O Hf O O Hf O O O Hf O Hf O O O O O Hf O O O Hf O O O O Hf Hf O Hf Hf Hf O O O Hf O O O O O Hf Ag Ag O O Ag Ag O Ag Ag Ag Ag O Ag Ag Ag Ag O O", "tags": "011101000101001110010010000011001100010010101110111010100001101011110111112211121121222211222112111112122111222222221111121112121221121222211222111111111111111111", "positions_angstrom": [[2.293, 9.936, 6.989], [8.062, 1.043, 9.316], [9.583, 9.318, 12.685], [2.694, 5.94, 10.076], [10.026, 10.475, 7.194], [8.22, 9.867, 11.924], [7.614, 9.796, 5.885], [3.198, 8.731, 6.394], [0.568, 2.601, 8.462], [5.445, 3.096, 12.149], [9.346, 1.275, 5.097], [6.684, 10.31, 12.154], [1.461, 1.271, 8.47], [9.196, 4.045, 5.228], [5.645, 5.22, 10.496], [6.876, 5.504, 9.404], [9.642, 7.752, 12.269], [6.15, 9.936, 8.041], [1.002, 10.329, 7.888], [6.98, 2.743, 12.548], [3.392, 6.002, 7.271], [3.493, 7.612, 7.547], [1.253, 5.664, 12.168], [0.441, 7.893, 5.594], [5.853, 1.203, 6.079], [0.282, 7.858, 7.236], [1.754, 5.787, 7.337], [6.083, 5.442, 6.536], [0.258, 10.084, 11.822], [6.031, 0.183, 10.667], [0.398, 6.431, 8.046], [9.341, 2.633, 6.018], [7.829, 6.542, 10.119], [3.584, 3.557, 10.569], [2.081, 8.043, 5.322], [0.166, 2.857, 6.92], [4.703, 9.292, 5.913], [2.861, 4.455, 9.456], [6.062, 10.117, 6.424], [10.09, 9.16, 5.013], [3.93, 5.318, 12.537], [6.029, 2.026, 8.54], [3.417, 0.359, 16.266], [9.2, 10.286, 5.789], [0.866, 9.481, 9.292], [1.505, 3.781, 9.019], [1.455, 9.608, 10.838], [9.614, 5.577, 7.45], [2.746, 0.012, 11.041], [4.715, 4.322, 11.448], [9.868, 2.728, 9.493], [6.267, 6.156, 7.979], [9.69, 9.684, 14.252], [4.55, 5.86, 6.069], [1.858, 8.077, 11.261], [10.116, 6.56, 5.082], [7.469, 5.895, 5.763], [5.995, 3.833, 6.54], [8.076, 2.392, 6.997], [6.509, 0.578, 9.181], [7.98, 2.687, 11.293], [9.087, 5.544, 5.874], [8.292, 2.651, 9.724], [3.85, 4.76, 8.24], [2.303, 5.774, 14.626], [2.214, 3.45, 13.328], [6.834, 1.196, 13.084], [1.437, 6.598, 10.851], [6.465, 2.39, 7.022], [7.588, 4.027, 9.131], [0.309, 6.557, 9.649], [2.373, 5.013, 13.204], [6.588, 4.789, 19.845], [8.318, 9.359, 19.178], [4.806, 0.383, 21.754], [8.298, 1.645, 23.333], [2.922, 1.536, 19.634], [1.336, 5.368, 19.646], [3.275, 3.039, 18.365], [6.544, 2.796, 23.762], [4.955, 7.508, 18.678], [10.576, 9.696, 16.196], [10.044, 4.231, 22.231], [1.308, 9.542, 18.006], [4.805, 5.633, 21.749], [10.05, 0.354, 23.708], [1.294, 0.388, 21.75], [4.8, 6.892, 23.33], [2.674, 6.966, 16.928], [8.893, 9.671, 17.339], [10.053, 8.046, 23.76], [8.301, 8.361, 21.947], [4.802, 8.36, 21.942], [6.485, 9.916, 19.923], [2.161, 10.009, 15.61], [4.798, 1.645, 23.333], [4.636, 4.571, 18.057], [4.664, 5.839, 19.616], [0.165, 7.65, 15.89], [6.586, 3.522, 17.887], [8.068, 7.466, 19.18], [1.295, 1.646, 23.332], [1.764, 4.345, 17.915], [1.294, 3.112, 21.941], [1.297, 6.896, 23.327], [3.094, 9.573, 20.077], [10.578, 6.331, 18.415], [9.744, 2.692, 17.408], [6.554, 0.355, 23.705], [4.797, 3.107, 21.938], [3.047, 5.603, 23.693], [10.05, 9.483, 22.234], [8.293, 5.638, 21.75], [3.046, 4.226, 22.228], [8.295, 3.111, 21.943], [1.289, 5.636, 21.747], [7.432, 3.99, 13.428], [3.116, 4.302, 20.134], [8.437, 4.4, 17.982], [0.938, 5.961, 16.614], [2.743, 6.822, 19.713], [3.048, 8.043, 23.759], [0.239, 1.828, 18.857], [4.711, 0.373, 19.565], [10.077, 4.479, 20.187], [6.548, 5.603, 23.706], [10.42, 4.238, 16.106], [6.548, 8.045, 23.764], [3.119, 8.269, 18.336], [6.553, 9.478, 22.236], [8.306, 0.388, 21.752], [1.22, 0.294, 19.584], [8.52, 5.618, 19.537], [6.546, 4.23, 22.233], [10.265, 1.266, 16.082], [10.045, 2.797, 23.76], [3.048, 0.354, 23.701], [8.299, 6.893, 23.334], [3.046, 2.795, 23.758], [6.257, 4.084, 16.051], [10.046, 9.663, 20.125], [1.3, 8.363, 21.936], [10.044, 5.604, 23.703], [3.051, 9.479, 22.234], [1.055, 2.254, 14.671], [7.631, 0.567, 15.657], [4.533, 0.451, 15.098], [2.945, 1.845, 16.761], [2.287, 1.822, 12.011], [9.896, 6.67, 14.123], [4.071, 10.098, 17.624], [8.848, 8.473, 9.882], [3.692, 10.275, 13.13], [2.726, 8.039, 14.659], [5.416, 2.35, 15.29], [5.248, 2.096, 18.684], [4.347, 5.242, 15.708], [8.154, 5.826, 12.231], [4.878, 7.356, 12.714], [8.92, 4.16, 14.759], [5.813, 9.207, 12.884], [7.882, 1.975, 17.512]]}, "run_times": ["melt and quench of 2 cells with the learned potential PET-MAD, 64 runs (162 atoms): 2,714 to 6,648 s each on 4 vCPUs (AMD EPYC, Intel Xeon).", "r²SCAN relaxation, 126 runs (162 atoms): 126 to 1,139 s each on 16 vCPUs (AMD EPYC, Intel Xeon).", "HSE06 single point, 3 runs (162 atoms): 479 to 527 s each on 16 vCPUs (AMD EPYC)."]}